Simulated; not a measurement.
{"material": "amorphous SiO₂/largely crystalline HfO₂ with an oxide layer of 50% Gd and 50% Ti", "family": "dipole layers between amorphous silica and largely crystalline hafnia", "design": {"dopant": "Gd", "codopant": "Ti", "share": 50}, "added_cations_1e14_per_cm2": {"Gd": 3.63, "Ti": 3.63}, "method": "Learned potentials made this structure. NEP89 quenched the two films, and PET-MAD relaxed them, and then, with every mass set to 25 u, melted the middle of the stack at 5000 K, held it at 3200 K for 4.5 ps, cooled it to 1400 K in 9 ps and then to 100 K, and relaxed it. r²SCAN in VASP at 420 eV (PAW, Γ point, dipole correction) then relaxed it for up to 12 steps, towards 0.12 eV/Å. Atoms tagged 0 stayed where the potentials put them, and those tagged 2 moved as one body. A threshold shift is the vacuum step of a blank, which is the same stack with a layer of HfO₂, less this stack's. The learned potential is poor for open 4f shells, so it melted Y in place of Gd, and only the DFT relaxation tells the two apart. There Gd is trivalent, with its 4f electrons held in the core, so their levels are left out of the gap. Our DFT code has no PAW file of Eu, Gd or Yb with 4f in the core, so VASP calculated these cells. The undoped ones are our DFT code's.", "check_against_measurements": {"summary": "This method missed its check against measured shifts twice. At first, against the stack with no layer, only three of La, Al, Y, Mg and Sc had the right sign, where four were asked. The blank was brought in after that, and Ti, Ta, Sr and three lanthanides were tried, the last with Y standing in for them in the melt. Differences between layers were then 0.32 V off (root mean square), where 0.25 was allowed and predicting no change gives 0.44. Against the blank, ten of the 11 shifts were too negative, and two of the three measured as positive weren't reproduced. The most negative shift was about twice the largest reported for it, and for the four new elements with negative measured shifts, differences were no better than predicting none. So the check supports a large change's direction, and not its size. Most measured doses are unknown, and two values are inferred from abstracts. The other elements, and the gap, thickness and energy, are unchecked.", "properties": {"threshold shift": {"bar": "missed, with differences between layers 0.32 V off, where 0.25 was allowed and predicting no change gives 0.44, and two of three measured positive shifts not reproduced", "least_change_taken_as_resolved": "0.75 V"}}}, "limits": "There is no silicon channel, gate metal or fixed charge, and the layer was put at the interface by hand. The potentials have no explicit long-range electrostatics. PET-MAD's energies favour large dipoles more than r²SCAN's do, so it probably exaggerates differences between layers. The slab's free faces can set its gap. The melt's height is fixed by an assumed volume for each oxide, which the added thickness mostly repeats.", "zero_of_the_shifts": "The blank only adds HfO₂ to HfO₂, which should shift nothing, yet its vacuum step lies 0.26 ± 0.05 V from that of the stack with no layer, for an unknown cause. So the zero of these shifts is unsure by about that much, and those from the blank were mostly more negative than the measured ones.", "cells": 126, "threshold_shift_V": {"mean": -0.309, "standard_error": 0.072}, "added_thickness_angstrom": {"mean": 2.526, "standard_error": 0.024}, "slab_gap_r2SCAN_plus_HSE06_opening_eV": {"mean": 4.276, "standard_error": 0.036}, "energy_per_cation_from_crystalline_oxide_eV": {"mean": -0.062, "standard_error": 0.029}, "single_cells_shifts_V": [-0.61, -0.48, 0.24, -1.52, -1.1, 1.4, 0.52, -1.76, 0.12, -1.11, -1.34, -0.24, -3.99, -0.69, -0.08, -0.12, -0.7, 0.11, 1.27, 0.99, -1.22, -0.15, 0.22, -0.18, -0.69, 0.03, -1.21, -0.51, -2.02, -0.22, 0.79, -1.57, 0.05, 0.89, 0.48, 0.56, -1.52, 0.28, -0.94, -0.47, 0.71, -0.62, -1.17, -0.8, 0.09, -0.66, 0.01, -0.35, 1.06, 0.26, 0.21, -0.95, -0.73, 0.38, -0.55, 0.25, -0.47, -2.06, 0.31, 0.25, 0.01, -2.03, 0.26, -2.47, -0.78, -0.05, 0.23, -0.07, -0.14, 0.19, 0.99, 0.42, -0.97, -0.57, -0.33, -1.05, -0.88, 0.25, -1.45, -0.78, -0.64, -0.51, -0.4, -0.39, -0.93, -0.15, 0.71, -0.24, -0.94, 1.18, 0.07, -0.08, -0.78, 0.67, -0.04, 0.08, -0.04, -0.67, -0.81, -0.13, 0.37, -0.2, -1.25, -0.25, -0.56, 0.37, -0.78, -0.68, -0.36, 0.88, -0.78, 0.88, -0.46, 0.89, -1.3, -0.07, 0.21, -0.19, 0.07, -0.43, 0.2, 0.41, -0.15, -0.62, -0.52, -0.11], "report": "Means over 126 cells, each ± its standard error. Learned potentials melted, quenched and relaxed them, and r²SCAN relaxed their middles further.\nLeft out: 2 because the gap was under 0.2 eV.\nThreshold shift from the blank: −0.31 ± 0.07 V. Single cells scatter by 0.81 V, with quartiles of −0.76, −0.21 and +0.22 V.\nThat is a dipole of −0.11 ± 0.03 D for each added cation, counted positive where the hafnia's side is positive.\nFrom the stack with no layer, the shift would be −0.04 ± 0.08 V. The check against measurements didn't settle which zero is better.\nFormal ionic charges on the same atoms, with no electronic screening, would give −0.35 ± 0.32 V from the blank.\nMeasured with Gd alone, in other stacks: about −0.35 V from a cap of unknown dose, though +0.11 V without the gate's silicon overlayer (Caraveo-Frescas et al., Applied Physics Letters, 2012).\nMeasured with Ti alone, in other stacks: about +0.25 V for 1 nm of its oxide (Maeng et al., Applied Physics Letters 96, 082905, 2010).\nGd: effective coordination number 5.4, with Gd–O bonds of 2.29 Å. Of its oxygens, 40% also bind Si and 55% Hf. Its depths have a standard deviation of 1.8 Å.\nTi: effective coordination number 4.4, with Ti–O bonds of 1.88 Å. Of its oxygens, 30% also bind Si and 56% Hf. Its depths have a standard deviation of 1.8 Å.\nAgainst the stack with no layer, Si–O–Si bridges change by −1.9 ± 0.2 a cell, and oxygens on just one Si by +4.0 ± 0.4. Against the blank, whose HfO₂ itself opens about two bridges, they change by +0.1 ± 0.2 and −0.1 ± 0.4.\nThickness added to the stack with no layer: +2.53 ± 0.02 Å. The melt was held 2.57 Å taller, by an assumed 35.4 Å³ for each added cation with its oxygen, so this thickness mostly repeats an input.\nGap of the whole slab: 4.28 ± 0.04 eV, against 5.09 in the blank. It is r²SCAN's mean of 3.05 eV, plus the 1.23 eV that HSE06 adds in 4 of the cells.\nIn r²SCAN the highest filled state lies 93% on O, with 34% in the two unmelted outer layers. In r²SCAN the lowest empty state lies 85% on Ti, 10% on O, with 1% in the two unmelted outer layers. A state's shares are of its weight inside VASP's PAW spheres, and another division would give other shares.\nEnergy to take in a cation from Gd₂O₃ (space group 206, relaxed in r²SCAN in VASP) and TiO₂ (space group 136, relaxed in r²SCAN in VASP): −0.06 ± 0.03 eV. It includes what the fast quench leaves in the glass.\nThe learned potential is poor for open 4f shells, so it melted Y in place of Gd, and only the DFT relaxation tells the two apart. The undoped ones are our DFT code's.\nr²SCAN's root mean square force on the melted atoms was 0.28 eV/Å before it relaxed them. The largest force left in a cell has a median of 0.15 eV/Å, and is at most 1.63.", "run_times": ["melt and quench of 2 cells with the learned potential PET-MAD, 64 runs (166 atoms): 3,699 to 5,642 s each on 4 vCPUs (AMD EPYC).", "r²SCAN relaxation in VASP, 128 runs (166 atoms): 1,316 to 18,866 s each on 16 vCPUs (AMD EPYC, Intel Xeon).", "HSE06 single point in VASP, 4 runs (166 atoms): 1,279 to 2,992 s each on 16 vCPUs (AMD EPYC, Intel Xeon)."]}